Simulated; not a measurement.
{"formula": "LuUF6", "space_group": "Fm-3m", "property": "refractive index and optical absorption", "method": {"name": "r²SCAN+U by independent particles, moved to HSE06's gap, without excitons, local fields, phonons or spin–orbit coupling", "program": "dft", "known_error": "We have no test on magnets, and in our tests on 54 other crystals with direct gaps over 1.2 eV, it missed the refractive index measured below the gap by 3% on average."}, "notes": ["In a magnet one shift for all transitions is crude, and those within an ion's own shell, which colour many such crystals, are missing. With uranium, spin–orbit coupling could lower the edge by anything from almost nothing to about 1.2 eV, and no value from this spectrum is corrected for that. If p, d or f levels of uranium form a band edge, spin–orbit coupling mixes them, which can brighten a weak or forbidden transition, though not one that parity forbids. r²SCAN+U misplaces the f levels of uranium, so the transitions from or to them are unreliable.", "Spin–orbit coupling, which is left out, splits a partly filled f shell, and may change the gap and this spectrum markedly.", "r²SCAN puts lutetium's filled 4f level too high, so it may form the valence top here or mix into it, where a real crystal's doesn't.", "The onsets share the error of HSE06's gap. We have no test on such magnets, and in our tests on four magnetic dioxides of actinides HSE06 missed the measured gap by 0.3 eV on average.", "The remaining notes are on the crystal's structure and ground state.", "The ground state's moments on uranium are the spins alone, without the orbital moments that spin–orbit coupling brings. The real moments on uranium, and their order, may be quite different, or they may vanish.", "In our tests on UO₂, CeO₂ and CeF₃, the gap in r²SCAN+U was about 1 to 3 eV too narrow (against the measured gaps in Chen and Kaltsoyannis, J. Phys. Chem. C 126, 11426, 2022; Lukens et al., Chemical Science, 2023; and Itoh et al., Journal of Luminescence, 2009).", "With spin–orbit coupling a gap in r²SCAN+U is usually too narrow, so it needn't be nearer the real one than the gap without.", "r²SCAN+U can choose the wrong magnetic order, or give one to a crystal that really has none."], "caution": "Some of these results are doubtful; see the notes after them.", "structure": {"cell": {"a": 8.937}, "sites": [["Lu", "4a", 0, 0, 0], ["U", "4b", 0.5, 0.5, 0.5], ["F", "24e", 0.2388, 0, 0]], "relaxed_in": "r²SCAN+U (U = 1 eV on uranium)", "starting_structure": "a calculated one from the Alexandria database"}, "values": {"refractive_index_at_long_wavelengths": 1.44, "electronic_permittivity": 2.07, "refractive_index_at_589_nm": 1.46, "abbe_number": null, "onset_of_direct_absorption_at_1_per_μm_eV": 3.6, "onset_above_band_gap_eV": 1.42, "onset_of_direct_absorption_at_10_per_μm_eV": 4.0, "direct_absorption_at_589_nm_per_μm": 0, "efficiency_of_an_ideal_solar_cell_0.5_μm_thick_by_direct_absorption_percent": 0.4}, "ground_state": {"method": "r²SCAN+U", "program": "dft", "energy_above_hull_meV_per_atom": 137, "magnetic_order": "ferromagnetic", "kind_of_order_is_decided_in_this_method": false}, "notes_on_the_results": {"notes": ["Every transition is moved up by 0.64 eV, which makes the least direct gap 2.20 eV, as in HSE06. That is also its band gap, to within 0.02 eV.", "The transition across r²SCAN+U's least direct gap, at Γ, is forbidden or nearly so: its Kane energy 2|p|²/m is under 0.01 eV. No transition at that point up to 3.0 eV higher has a mean Kane energy of 1 eV.", "Direct absorption that is under 1 per μm, but can still matter in a thick piece, begins at the least direct gap of 2.20 eV.", "Up to 9 eV, the mean ε₂, smoothed by 0.1 eV, has peaks of 0.82 at 4.4 eV and 0.21 at 5.2 eV.", "The index rises by 0.0171 from 656 to 486 nm, for an Abbe number of 26.9, which doesn't count, since the crystal absorbs at or near those wavelengths.", "Sunlight (AM1.5G) offers 10.8 mA/cm² above the band gap of 2.19 eV, of which a film 500 nm thick on a mirror, with no reflection at its front, absorbs 0.3. With only the radiative loss of a perfect absorber with that gap, a film's efficiency would be 0.4%.", "The remaining notes are on the crystal's structure and ground state.", "The magnetic order is undecided, since the lowest states are too close to rank with confidence.", "The gap depends on the order: in r²SCAN+U and on the same k-points, another state, with opposed spins and no net moment, has a gap that is 0.07 eV wider."]}, "run_times": {"this_property": ["HSE06 single point with band energies, 2 runs (8 atoms, 4×4×4 k-mesh, bands at 1 k-point, spin-polarised): 44 to 60 s each on 16 vCPUs (Intel Xeon).", "PBEsol+U single point, 3 runs (8 atoms, 16 k-points, spin-polarised): 6 to 10 s each on 4 vCPUs (Intel Xeon), summing to 24 s.", "PBEsol+U search for the lowest filling of the orbitals (8 atoms, 16 k-points, spin-polarised, light settings): 8 s on 4 vCPUs (Intel Xeon).", "r²SCAN+U single point with independent-particle optics, 2 runs (8 atoms, 6×6×6 k-mesh, spin-polarised): 42 s (1 k-point for the optics, 31 empty bands) and 3.2 min (51 empty bands, k·p interpolation between the k-points) on 4 vCPUs (Intel Xeon).", "Together these used 45 vCPU-minutes."]}}